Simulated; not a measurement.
{"formula": "PdIr2O6", "space_group": "P321", "property": "effective masses", "method": {"name": "r²SCAN without spin–orbit coupling or phonons, as the bare bands' conductivity masses, averaged over each edge's carriers at 300 K", "program": "The DFT code and BoltzTraP2 26.3.1"}, "notes": ["A carrier's mass is the harmonic mean over directions.", "The distance to the next band is the least at one k-point, among the states within 0.1 eV of the edge.", "The masses are averaged over magnetic domains.", "A density-of-states mass is that of one band with both spins which would hold as many carriers.", "The moments are held in their order, which a real crystal may have lost at 300 K. Another order, even of nearly the same energy, can halve or double a heavy mass.", "Coordinates of k are in the reciprocal axes of the conventional cell.", "The remaining notes are on the crystal's structure and ground state.", "With spin–orbit coupling a gap in r²SCAN is usually too narrow, so it needn't be nearer the real one than the gap without.", "The magnetic orders were compared without spin–orbit coupling, which is strong on Ir, and can change which is lowest.", "r²SCAN can choose the wrong magnetic order, or give one to a crystal that really has none."], "caution": "Some of these results are doubtful; see the notes after them.", "structure": {"cell": {"a": 8.733, "c": 4.283}, "sites": [["Pd", "1a", 0, 0, 0], ["Pd", "2d", "1/3", "2/3", 0.4941], ["Ir", "3e", 0.3505, 0, 0], ["Ir", "3f", 0.6845, 0, 0.5], ["O", "6g", 0.1027, 0.2242, 0.2403], ["O", "6g", 0.1099, 0.5761, 0.2458], ["O", "6g", 0.2121, 0.4415, 0.7381]], "relaxed_in": "r²SCAN", "starting_structure": "a calculated one from the Alexandria database"}, "values": {"electron_mass_mₑ": 3.6, "electron_masses_by_direction_mₑ": {"in the ab plane": 3.2, "along c": 4.5}, "electron_density_of_states_mass_mₑ": 3.2, "effective_density_of_conduction_states_at_300_K_per_cm3": 1.5e+20, "conduction_bottom_at": "near k = (0.16, 0, 0.24)", "distance_to_the_next_conduction_band_of_its_spin_eV": 0.06, "distance_to_the_conduction_bottom_of_the_other_spin_eV": 0.05, "hole_mass_mₑ": 2.9, "hole_masses_by_direction_mₑ": {"in the ab plane": 2.9, "along c": 2.8}, "hole_density_of_states_mass_mₑ": 4.0, "effective_density_of_valence_states_at_300_K_per_cm3": 2e+20, "valence_top_at": "near k = (0, 0.26, 0.11)", "distance_to_the_next_valence_band_of_its_spin_eV": 0.0, "distance_to_the_valence_top_of_the_other_spin_eV": 0.01}, "ground_state": {"method": "r²SCAN", "program": "dft", "energy_above_hull_meV_per_atom": 65, "magnetic_order": "ferrimagnetic"}, "notes_on_the_results": {"notes": ["Spin–orbit coupling, which is left out, takes much of r²SCAN's gap, so the real masses may be far from these, and even several times lighter.", "HSE06 puts the conduction bottom at M, so the electrons' masses may differ from these.", "HSE06 puts the valence top near k = (0.03, 0, 0.35), so the holes' masses may differ from these.", "The gap of these bands, 0.12 eV, is well under HSE06's, 1.05, but HSE06 can overstate the gaps of such compounds, so either may be the nearer.", "The real crystal may be a metal, without these band edges.", "The remaining notes are on the crystal's structure and ground state.", "Without a U, the gap in r²SCAN of a compound with moments on an open d shell can be several times too narrow."], "on_the_method": {"known_error": "We have no test on magnets or on bands as narrow as its electrons', whose masses depend strongly on the functional, and whose real carriers often hop as small polarons."}}, "run_times": {"this_property": ["r²SCAN single point with band energies, 6 runs (27 atoms, 360 k-points, spin-polarised): from 2.5 min (bands at 2 k-points) to 6.3 min (bands at 320 k-points) on 16 vCPUs (Intel Xeon), summing to 26 min.", "BoltzTraP2, band interpolation and Boltzmann transport (27 atoms, 18 bands, 561 irreducible k-points): 9 s on 4 vCPUs (Intel Xeon).", "Together these used 6.8 vCPU-hours."]}}